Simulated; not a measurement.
{"formula": "Ta2BC", "space_group": "Cmcm", "property": "optical response and colour of a metal", "method": {"name": "r²SCAN", "program": "dft", "known_error": "In our tests on 21 metals, its reflectance near 633 nm missed the measured one by 4 percentage points in the median, but by 19 to 28 in copper, TiN and AuAl₂, and in an earlier test by 38 in VN."}, "notes": ["The spectrum is that of independent particles, without local fields or spin–orbit coupling. The free electrons' damping isn't calculated, but taken as 0.1 eV. The transitions between bands are smeared by 0.1 eV, and their lifetimes, which would smooth peaks and dips, are left out.", "A reflectance is a flat surface's at normal incidence, and the colour is that of its mirror reflection in daylight. They and ε are means over polarisations. The film is free-standing and has that mean ε, and the sunlight is AM1.5G. The sphere is far smaller than the wavelength, and a value for a range is a mean over photon energy. The dip is the lowest clear local minimum from 390 to 750 nm, and its place is only rough.", "The lowest plasmon is taken as the first energy at which ε₁ rises through zero with an ε₂ under 2, or under 5 if that zero is sharp. The strongest peak of energy loss can lie far higher. Over 8 eV ε₁ often grazes zero, so the plasmon can be many eV wide, and another zero could have counted. Its energy hasn't been tested against measurement."], "structure": {"cell": {"a": 3.209, "b": 18.002, "c": 3.134}, "sites": [["Ta", "4c", 0, 0.0719, 0.25], ["Ta", "4c", 0, 0.3088, 0.25], ["B", "4c", 0, 0.4728, 0.25], ["C", "4c", 0, 0.1898, 0.25]], "relaxed_in": "r²SCAN", "starting_structure": "a calculated one from the Alexandria database"}, "values": {"unscreened_plasma_energy_of_free_electrons_eV": 5.16, "least_unscreened_plasma_energy_over_polarisations_eV": 4.99, "polarisation_of_plasmon_and_onset": "none, as they are those of the mean ε", "lowest_plasmon_eV": 23.34, "interband_onset_eV": null, "reflectance_percent": {"450 nm": 47, "550 nm": 45, "633 nm": 45, "650 nm": 45}, "permittivity_at_633_nm": {"ε1": 7.3, "ε2": 15}, "dip_in_reflectance": {"wavelength_nm": 720, "reflectance_percent": 43}, "interband_ε2": {"0.5 eV": 50, "0.75 eV": 31, "1 eV": 22, "1.25 eV": 17, "1.5 eV": 12, "2 eV": 15, "3 eV": 19, "5 eV": 12}, "colour_CIELAB": {"L*": 73, "a*": 0, "b*": -2, "C*": 2}, "sunlight_absorbed_by_an_opaque_piece_percent": 45, "daylight_through_a_10_nm_film_percent": 27, "width_of_hyperbolic_range_eV": 0.0, "absorption_of_a_small_sphere_in_water_um2_per_um3": {"400 to 700 nm": 11, "700 to 1350 nm": 7.7}, "mean_interband_ε2_from_800_to_2500_nm": 24}, "ground_state": {"method": "r²SCAN", "program": "dft", "energy_above_hull_meV_per_atom": 46, "magnetic_order": "none"}, "notes_on_the_results": {"notes": ["The free electrons' plasma energy is 5.16 eV (5.3 along a, 5.0 along b and 5.2 along c). The mean ε₁ first rises through zero at 1.52 eV, but with an ε₂ of 13 that is too damped to count as a plasmon. The lowest zero that is sharp, or has little loss, is the plasmon at 23.34 eV.", "Up to 8 eV, the mean ε₂ of the transitions between bands has a local peak of 19 at 2.8 eV. It is already over 1 at 0.3 eV, the lowest energy that is looked at, so no onset is given. A clear window, in which it stays under 1 just above the plasmon, is looked for only where the plasmon lies under 5 eV.", "Between 0.5 and 5 eV, a small sphere of it in water absorbs with its most prominent peak at 1.53 eV, where its cross-section for each volume is 11 μm² per μm³ and ε is −4.4 + 12i for the polarisation that absorbs most. By 5 eV that cross-section has risen further, to 41. The sphere's plasmon needs ε₁ near −3.5 and a small ε₂.", "From 2.92 eV to 4.30 eV, ε₁ is negative for one polarisation and positive for another, and that is the widest of several such stretches. But to count as hyperbolic it has to be larger in size than ε₂ in both, and no such range is 0.05 eV wide. Within that stretch it comes nearest at 3.52 eV, where ε is 3.2 + 11i along a, −2.5 + 17i along b and 3.8 + 17i along c."]}, "run_times": {"this_property": ["r²SCAN single point with independent-particle optics (8 atoms, 630 k-points, 315-point k-mesh for the optics, 86 bands, k·p interpolation between the k-points): 43 s on 4 vCPUs (AMD EPYC)."]}}